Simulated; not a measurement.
{"formula": "InSiS3", "space_group": "C2/m", "property": "refractive index and optical absorption", "method": {"name": "r²SCAN+rVV10 by independent particles, moved to HSE06's gap, without excitons, local fields, phonons or spin–orbit coupling", "program": "dft", "known_error": "In our tests on 54 crystals with direct gaps over 1.2 eV, it missed the refractive index measured below the gap by 3% on average, while Abbe numbers were about a quarter too high, and absorption near the edge was often only half the measured."}, "notes": ["Local fields would lower the index and the absorption most for light polarised perpendicular to its layers. In our tests on four layered semiconductors, that index less the one within the layers was 0.2 to 0.6 too high, so a large birefringence may be half the real one, and a small one many times too small or of the wrong sign.", "The onsets share the error of HSE06's gap. In our tests on 150 semiconductors to which it gave 1 to 4 eV, HSE06 missed the measured gap by 0.3 eV on average, and was up to about 1 eV too narrow in ionic ones.", "Coordinates of k are in the reciprocal axes of the conventional cell.", "The remaining notes are on the crystal's structure and ground state.", "The gap in r²SCAN+rVV10 is typically 20 to 30% too narrow, by our tests."], "values": {"refractive_index_at_long_wavelengths": 2.58, "electronic_permittivity": 6.65, "refractive_index_at_589_nm": 2.79, "refractive_index_at_589_nm_by_polarisation": {"along b": 2.7, "at 20° from c": 2.76, "at 21° from a": 2.89}, "birefringence_at_long_wavelengths": 0.094, "birefringence_at_589_nm": 0.196, "abbe_number": null, "onset_of_direct_absorption_at_1_per_μm_eV": 2.72, "onset_above_band_gap_eV": 0.43, "onset_of_direct_absorption_at_10_per_μm_eV": 2.82, "direct_absorption_at_589_nm_per_μm": 0, "efficiency_of_an_ideal_solar_cell_0.5_μm_thick_by_direct_absorption_percent": 7.8}, "structure": {"cell": {"a": 11.987, "b": 3.532, "c": 10.344, "beta": 91.49}, "sites": [["In", "4i", 0.0937, 0, 0.082], ["Si", "4i", 0.3942, 0, 0.2956], ["S", "4i", 0.1464, 0, 0.5897], ["S", "4i", 0.3091, 0, 0.1141], ["S", "4i", 0.4303, 0, 0.7359]], "relaxed_in": "r²SCAN+rVV10", "starting_structure": "a calculated one from the Alexandria database"}, "ground_state": {"method": "r²SCAN+rVV10", "program": "dft", "energy_above_hull_meV_per_atom": 61, "magnetic_order": "none"}, "notes_on_the_results": {"notes": ["Every transition is moved up by 0.52 eV, which makes the least direct gap 2.57 eV, as in HSE06. The band gap in HSE06 is 2.29 eV, and without phonons nothing is absorbed between the two.", "The transition across r²SCAN+rVV10's least direct gap, at a point near k = (0.93, 0, 0.24), is weak: its Kane energy 2|p|²/m is 0.03 eV, as a mean over polarisations. The first transition at that point whose mean Kane energy is 1 eV or more lies 1.23 eV higher.", "Some polarisation reaches 1 per μm at 2.64 eV, and at 2.78 eV all of them do, a spread of 0.14 eV. The first polarisation lies at 15° from a and the last at 21° from c, 82° apart.", "Up to 10 eV, the mean ε₂, smoothed, has peaks of 7.9 at 4.7 eV, 11 at 5.6 eV and 11 at 6.3 eV.", "The mean index rises by 0.2506 from 656 to 486 nm, for an Abbe number of 7.1, which doesn't count, since the crystal absorbs at or near those wavelengths.", "Sunlight (AM1.5G) offers 9.1 mA/cm² above the band gap of 2.29 eV, of which a film 500 nm thick on a mirror, with no reflection at its front, absorbs 4.3 by direct transitions. With only the radiative loss of a perfect absorber with that gap, a film's efficiency would be 7.8%.", "The remaining notes are on the crystal's structure and ground state.", "The crystal lies 61 meV per atom above another structure of this formula, one built by analogy with a form of InSiTe₃, in space group P-31m."]}, "run_times": {"this_property": ["HSE06 single point with band energies (10 atoms, 60 k-points, bands at 8 k-points): 25 s on 16 vCPUs (AMD EPYC).", "r²SCAN+rVV10 single point with independent-particle optics, 2 runs (10 atoms, 80 k-points): 21 s (1 k-point for the optics, 18 empty bands) and 3.1 min (42 empty bands) on 4 vCPUs (AMD EPYC).", "Together these used 20 vCPU-minutes."]}}